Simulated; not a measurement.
{"formula": "Rb4Ac3PuO8", "space_group": "R-3m", "property": "magnetic ground state among collinear orders", "method": {"name": "r²SCAN+U (U = 1 eV on Pu)", "program": "dft", "known_error": "Our tests don't give its error for the magnetic order of a compound of Np or Pu, and it can choose the wrong order, or give one to a crystal that really has none."}, "notes": ["The moments are spins alone, and a site's is that within a sphere whose radius is about 0.4 of its atom's shortest bond.", "The values with spin–orbit coupling rest on a further run, with no atom moved and the spins started along c. All the others leave it out. A small change in an actinide's spin doesn't show that the coupling matters little.", "The moments on plutonium are the spins alone, without the orbital moment, which opposes the spin and is usually as large or larger. The real moments on plutonium, and their order, may be quite different, or they may vanish. With five 5f electrons plutonium's real moment is about 1 μB at most, and with six it is zero, so a larger spin here doesn't mean a larger real moment.", "With spin–orbit coupling a gap in r²SCAN+U is usually too narrow, so it needn't be nearer the real one than the gap without."], "caution": "Some of these results are doubtful; see the notes after them.", "structure": {"cell": {"a": 7.631, "c": 19.693}, "sites": [["Rb", "3a", 0, 0, 0], ["Rb", "9e", 0.5, 0, 0], ["Ac", "9d", 0.5, 0, 0.5], ["Pu", "3b", 0, 0, 0.5], ["O", "6c", 0, 0, 0.2294], ["O", "18h", 0.1607, 0.8393, 0.5613]], "relaxed_in": "r²SCAN+U (U = 1 eV on Pu)", "starting_structure": "a calculated one from the Alexandria database"}, "values": {"magnetic_order": "antiferromagnetic", "kind_of_order_is_decided_in_this_method": true, "net_moment_μB_per_formula_unit": 0.0, "site_moments_μB": {"Pu": [4.48, -4.48]}, "with_spin_orbit": {"sizes_of_spin_moments_μB": {"Pu": 4.31}}, "without_it_on_the_same_k_points": {"sizes_of_spin_moments_μB": {"Pu": 4.48}}, "list_of_orders": [{"order": "the ground state's order (spins opposed in half of the Pu–Pu pairs at 7.63 Å and half at 7.91 Å)", "energy_meV_per_magnetic_atom": -0.1}, {"order": "parallel spins", "energy_meV_per_magnetic_atom": 0}, {"order": "spins opposed in none of the Pu–Pu pairs at 7.63 Å and all at 7.91 Å", "energy_meV_per_magnetic_atom": 0.0}, {"order": "spins opposed in all of the Pu–Pu pairs at 7.63 Å and all at 7.91 Å", "energy_meV_per_magnetic_atom": 0.2}]}, "ground_state": {"method": "r²SCAN+U", "program": "dft", "energy_above_hull_meV_per_atom": 8}, "notes_on_the_results": {"notes": ["By their coarse meshes of k-points, the list's energies can be several meV off.", "Spins are opposed in 2/3 of the Pu–Pu pairs at 7.63 Å and in 2/3 at 7.91 Å. The spins form alternating (012) layers, 5.5 Å apart. With its spins parallel, the net moment is 5.00 μB per formula unit, which counts the spin outside the spheres too.", "This is the lowest state found from five collinear starts. The list's distances and energies, per Pu, are from rougher runs with fewer k-points, on the structure relaxed from parallel spins. With the two compared states relaxed and with the full k-points, this state lies 3.1 meV per Pu below parallel spins. The list leaves out further states, from +0.2 up.", "An order of the f orbitals shifts atoms by up to 0.01 Å, which is averaged out in the structure that is given. Before that averaging, Pu has 6 O (4 at 2.44 and 2 at 2.46 Å).", "The electrons with a U may settle in several states, and this is the lowest that a search found in this cell. The orbitals with a U have less symmetry than the starting structure, and the atoms were free to follow. A run that starts from free atoms' orbitals, with high parallel spins, ends instead in a metal. That lies 29 meV per atom above the lowest state that a search of the orbitals finds, with both on a starting guess that a learned potential had relaxed and DFT hadn't.", "The ground state's band edges weren't searched for again with spin–orbit coupling, so its gap with that may be too wide."]}}